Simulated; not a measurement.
{"formula": "KVSbI6", "space_group": "P312", "property": "orbital make-up of the electronic states", "method": {"name": "r²SCAN+U+rVV10 (U = 1 eV on V), with Löwdin's projections of the states", "program": "our DFT code", "known_error": "In our tests on eleven compounds of Cr to Ni, VASP's U, which acts on other orbitals than our DFT code's, gave the d states 1 to 9 points more of the valence edge, in one made the lowest empty state another band's, and moved the d states' centre up by up to 0.4 eV and the anion's p down by up to 0.6 in the five where those were compared, while another choice of orbitals often changes a share by 10 to 60% of itself."}, "notes": ["Our DFT code projects the states on free atoms' orbitals, made orthogonal by Löwdin's method, and our own script averages over energy, so counts and shares are approximate.", "A shell's centre is the mean energy of the middle 80% of its filled states, over all its element's atoms, and its marks are the means around their 10% and 90% points. Its count includes its share of the bonds, so a formally empty shell has one too.", "Energies are from the valence-band top, and states are counted down to −17 eV. A shell may have gaps between its marks, so its centre is a mean and needn't be a level. Weight in a distant band can pull a mark far out, and the centre too.", "The U lowers the filled states of the shell that it acts on and raises the empty ones, so these figures depend on its size.", "The shares of the highest filled and the lowest empty state are means over any states that are degenerate with them. Those within 0.3 eV can differ, since a flatter band nearby can outweigh that state.", "The rest of the states lies in shells that aren't named, such as most elements' outer s, or in no orbital, as between the atoms. Most metals' empty p shells aren't projected on, so their neighbours' counts and shares take in part of that weight.", "These states are calculated without spin–orbit coupling, which would split I 5p and Sb 5p.", "The remaining notes are on the crystal's structure and ground state.", "In our tests on five chlorides and bromides, the gap in r²SCAN with a U was up to 1.5 eV too narrow.", "With spin–orbit coupling a gap in r²SCAN+U+rVV10 is usually too narrow, so it needn't be nearer the real one than the gap without.", "r²SCAN+U+rVV10 can choose the wrong magnetic order, or give one to a crystal that really has none."], "caution": "The crystal's structure or ground state is in some doubt; see the notes after the results.", "values": {"filled_shells": {"K 3p": {"electrons_per_atom": 6.0, "centre_eV": -13.61, "lower_mark_eV": -13.6, "upper_mark_eV": -13.4}, "V 3d": {"electrons_per_atom": 3.7, "centre_eV": -0.88, "lower_mark_eV": -2.6, "upper_mark_eV": -0.1}, "Sb 5s": {"electrons_per_atom": 2.0, "centre_eV": -8.45, "lower_mark_eV": -12.4, "upper_mark_eV": -1.0}, "Sb 5p": {"electrons_per_atom": 2.4, "centre_eV": null, "lower_mark_eV": null, "upper_mark_eV": -2.5}, "I 5p": {"electrons_per_atom": 5.4, "centre_eV": -2.14, "lower_mark_eV": -3.9, "upper_mark_eV": -1.0}}, "shares_within_0.3_eV_of_the_valence_band_top_percent": {"V 3d": 66, "I 5p": 30, "Sb 5s": 3, "Sb 5p": 1, "the rest": 1}, "shares_within_0.3_eV_of_the_conduction_band_bottom_percent": {"Sb 5p": 53, "I 5p": 32, "V 3d": 4, "the rest": 11}, "shares_of_the_highest_filled_state_percent": {"V 3d": 55, "I 5p": 39, "Sb 5s": 6, "Sb 5p": 1, "the rest": 1}, "shares_of_the_lowest_empty_state_percent": {"Sb 5p": 57, "I 5p": 31, "V 3d": 1, "the rest": 11}}, "structure": {"cell": {"a": 7.578, "c": 7.412}, "sites": [["K", "1a", 0, 0, 0], ["V", "1d", "1/3", "2/3", 0.5], ["Sb", "1f", "2/3", "1/3", 0.5], ["I", "6l", 0.0162, 0.3747, 0.7288]], "relaxed_in": "r²SCAN+U+rVV10 (U = 1 eV on V)", "starting_structure": "a calculated one from the Alexandria database"}, "ground_state": {"method": "r²SCAN+U+rVV10", "program": "our DFT code", "energy_above_hull_meV_per_atom": 43, "magnetic_order": "antiferromagnetic"}, "notes_on_the_results": {"notes": ["Part of Sb 5p lies far down, among the s bands, which pull its lower mark down to −10.2 eV, and can pull its centre too, which comes out at −4.25 eV, so neither is given as a value.", "The highest energy at which K 3p holds most of the states is −13.55 eV, and the next band begins 0.25 eV above that.", "The remaining notes are on the crystal's structure and ground state.", "The spins lie 7.4 Å or more apart and hardly couple, so they would be paramagnetic at all but the lowest temperatures.", "The ground state's band edges weren't searched for again with spin–orbit coupling, so its gap with that may be too wide."]}, "run_times": {"this_property": ["Our DFT code, r²SCAN+U+rVV10 single point with density of states (18 atoms, 48 k-points, 320-point k-mesh for the density of states, spin-polarised): 18 min on 16 vCPUs (Intel Xeon)."]}}